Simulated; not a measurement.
{"formula": "ZrTiPt6", "space_group": "P6_3/mmc", "property": "plasma frequency and Fermi velocity", "method": {"name": "r²SCAN", "program": "The DFT code and BoltzTraP2 26.3.1", "known_error": "In our tests on 28 metals, its plasma frequencies missed the measured ones by 13% in the median and were mostly too high, most of all in the magnets Fe and FeSn, at 1.7 and 2.6 times the measured."}, "notes": ["BoltzTraP2 interpolated the bands from 1188 irreducible k-points. The sums over the Fermi surface are at 300 K, without spin–orbit coupling. The plasma frequency is Drude's, unscreened. All electrons are taken to have one mean free path λ, which isn't calculated. Correlations that make electrons heavier are left out."], "structure": {"cell": {"a": 5.621, "c": 9.184}, "sites": [["Zr", "2a", 0, 0, 0], ["Ti", "2c", "1/3", "2/3", 0.25], ["Pt", "6g", 0.5, 0, 0], ["Pt", "6h", 0.8298, 0.6596, 0.25]], "relaxed_in": "r²SCAN", "starting_structure": "a calculated one, made by putting other elements into a structure from the Materials Project or the Crystallography Open Database and relaxing it with the learned potential PET-OMat"}, "values": {"plasma_frequency_eV": 1.79, "rms_fermi_velocity_1e5_m_per_s": 3.85, "resistivity_times_mean_free_path_1e-16_ohm_m2": 75.0, "lowest_plasma_frequency_eV": 1.37, "highest_plasma_frequency_eV": 2.42, "resistivity_times_mean_free_path_along_best_axis_1e-16_ohm_m2": 38.7, "resistivity_times_mean_free_path_along_worst_axis_1e-16_ohm_m2": 141}, "ground_state": {"method": "r²SCAN", "program": "dft", "energy_above_hull_meV_per_atom": 17, "magnetic_order": "none"}, "notes_on_the_results": {"notes": ["The plasma frequency is 1.37 eV in the ab plane and 2.42 along c, with a root mean square of 1.79. On their own k-mesh, these sums have 0.13 states per eV and atom at the Fermi level.", "The resistivity times λ is 141 × 10⁻¹⁶ Ω m² in the ab plane and 38.7 along c, with a harmonic mean of 75.0."]}, "run_times": {"this_property": ["r²SCAN single point with band energies, 8 runs (16 atoms, 245 k-points): from 23 s (bands at 36 k-points) to 3.6 min (bands at 320 k-points) on 4 vCPUs, summing to 15 min.", "r²SCAN single point with band energies (16 atoms, 245 k-points, bands at 448 k-points): 4 s on one H100 GPU.", "r²SCAN single point with band energies (16 atoms, 245 k-points, bands at 320 k-points): 72 s on 16 vCPUs (Intel Xeon).", "BoltzTraP2, band interpolation and Boltzmann transport, 5 runs (16 atoms): from 4 s (16 bands, 76 irreducible k-points) to 16 s (16 bands, 1,188 irreducible k-points) on 4 vCPUs (Intel Xeon), summing to 36 s.", "Together these used 80 vCPU-minutes and 4 s of an H100."]}}